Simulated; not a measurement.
{"formula": "LaCo4B4", "space_group": "P4_2/n", "property": "surface energy and work function", "of": {"face": "(1 3 0)", "termination": "B, with CoB at 0.15 Å beneath it as cut"}, "method": {"name": "r²SCAN on a slab", "program": "dft", "known_error": "In our r²SCAN tests, work functions were 0.2 eV too low on average and up to 0.7 (37 faces of 16 crystals), and five elements' mean surface energies within 21% of measurement; compounds' are untested."}, "notes": ["The slab has no spin, so any moment that Co would take up at the face is left out.", "The surface stress is rough: in our test on one face of a metal, it went from 0.8 to 1.9 N/m with the mesh and the thickness.", "The slab is bare and stoichiometric. A learned potential (PET-OMat) chose its cut and starting positions, from which r²SCAN relaxed it. A reconstruction may have been missed, and no other thickness was tried.", "The remaining notes are on the crystal's structure and ground state.", "r²SCAN puts the magnetic metals Cr, Fe and Co too low in energy beside many of their compounds, so one that has been made can seem unstable, most of all where that element is among its competing phases."], "values": {"surface_energy_J_per_m2": 1.82, "work_function_eV": 4.0, "tensile_surface_stress_averaged_over_directions_N_per_m": 1.2, "outer_atoms_move_out_from_slab_middle_A": {"B": -0.34}}, "structure": {"origin_choice": 2, "cell": {"a": 7.09, "c": 3.765}, "sites": [["La", "2a", 0.25, 0.25, 0.25], ["Co", "8g", 0.1082, 0.6347, 0.1448], ["B", "8g", 0.0468, 0.911, 0.147]], "relaxed_in": "r²SCAN", "starting_structure": "a calculated one from the Materials Project", "slab": {"atoms": 90, "thickness_A": 11.2, "surface_cell": {"a": 3.77, "b": 22.42, "gamma": 90.0}}}, "ground_state": {"method": "r²SCAN", "program": "dft", "energy_above_hull_meV_per_atom": 24, "magnetic_order": "none"}, "notes_on_the_results": {"notes": ["The cut breaks 23.7 La–B (2.82 to 3.30 Å), 16.6 Co–Co (2.59 to 2.68 Å), 14.2 Co–B (2.01 to 2.47 Å), 14.2 La–Co (2.93 to 3.05 Å) and 2.4 B–B (1.81 Å) bonds per nm², for the two new faces together."]}, "run_times": {"this_property": ["The learned potential PET-OMat, first guess at the structure, which DFT may not use (18 atoms): 8 s on 4 vCPUs (AMD EPYC).", "The learned potential PET-OMat, screening and relaxations of candidate slabs, 3 runs (at most 112 atoms): from 66 s (1 face) to 4.4 min (13 faces) on 16 vCPUs (AMD EPYC), summing to 7.0 min.", "r²SCAN relaxation in a fixed cell, 4 runs (cell with vacuum): from 88 s (36 atoms, 60 k-points, 6 steps) to 1.9 min (72 atoms, 30 k-points, 6 steps) on 16 vCPUs (AMD EPYC), summing to 6.9 min.", "r²SCAN single point, 8 runs: from 34 s (18 atoms, 1,305 k-points) to 2.5 min (72 atoms, 64 k-points, cell with vacuum) on 16 vCPUs (AMD EPYC), summing to 12 min.", "Together these used 7.0 vCPU-hours.", "These runs were for 4 cuts of its faces together."]}}